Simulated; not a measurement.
{"formula": "Bi4O4Se3", "space_group": "Amm2", "property": "spin–orbit splittings at the band edges", "method": {"name": "r²SCAN with spin–orbit coupling", "program": "dft", "known_error": "In our tests on 11 semiconductors with no atom heavier than tellurium, r²SCAN's split-off energies were typically 5% under the measured ones (in Carrier and Wei, arXiv:cond-mat/0403409), while its gaps are usually too narrow, and its spin splittings have had only one test against measurement (Sakano et al., arXiv:1205.3005)."}, "notes": ["The bands, and so the gap, were made self-consistent with spin–orbit coupling, with no atom moved.", "Coordinates of k are in the reciprocal axes of the conventional cell.", "The remaining notes are on the crystal's structure and ground state.", "The ground state's two gaps alone don't show whether spin–orbit coupling has inverted the bands.", "Without spin–orbit coupling, the gap in r²SCAN of a compound of Pb, Bi or Po can be far wider than the real one, as it is in PbTe and Bi₂Te₃.", "With spin–orbit coupling a gap in r²SCAN is usually too narrow, unless the bands are inverted, so it needn't be nearer the real one than the gap without."], "caution": "Some of these results are doubtful; see the notes after them.", "values": {"r²SCAN_gap_without_the_coupling_eV": 0.91, "r²SCAN_gap_with_the_coupling_eV": 0.38, "valence_top_at": "zone-boundary point k = (0.5, 0, 1)", "conduction_bottom_at": "near k = (0.32, 0, 1)", "valence_spin_splitting_meV": 0, "valence_spin_splitting_coefficient_α_eV_Å": "under 0.05", "conduction_spin_splitting_meV": 360, "conduction_spin_splitting_coefficient_α_eV_Å": 2.3}, "structure": {"cell": {"a": 8.379, "b": 3.923, "c": 13.283}, "sites": [["Bi", "2a", 0, 0, 0], ["Bi", "2b", 0.5, 0, 0.0165], ["Bi", "4c", 0.2324, 0, 0.6879], ["O", "2a", 0, 0, 0.5824], ["O", "2b", 0.5, 0, 0.612], ["O", "4c", 0.2402, 0, 0.0848], ["Se", "2a", 0, 0, 0.2968], ["Se", "4c", 0.3542, 0, 0.3516]], "relaxed_in": "r²SCAN", "starting_structure": "a calculated one, made by putting other elements into a structure from the Materials Project or the Crystallography Open Database and relaxing it with the learned potential PET-OMat"}, "ground_state": {"method": "r²SCAN", "program": "dft", "energy_above_hull_meV_per_atom": 49, "magnetic_order": "none"}, "notes_on_the_results": {"notes": ["In so narrow a gap the coupling may have inverted the bands, which this calculation doesn't check.", "r²SCAN's gap with the coupling, 0.38 eV, is well under HSE06's with spin–orbit coupling, 0.69, which can make the spin splittings many times too large.", "Without the coupling, neither edge is a threefold level that lies clear of the other bands, so no split-off energy is given.", "Spins at the valence edge: the band's two branches lie within 1 meV of each other. Near the zone-boundary point k = (0.5, 0, 1) they have no splitting that is linear in k, or one with a coefficient under 0.05 eV Å.", "Spins at the conduction edge: the band's two branches lie 360 meV apart. The edge lies 0.137 Å⁻¹ from the zone-boundary point k = (0.5, 0, 1), where time reversal makes them meet, and 126 meV lower than the band there. Near that point they part by 2αk, with a linear coefficient α of 2.27 eV Å along [1 0 0], 0.57 along [0 1 0], and next to nothing at right angles to both. The spins keep mostly to one axis, along [0 1 0]. Their component along it makes up 100% of their squared length, with each direction of k weighted by its splitting squared. By the same measure, Rashba's pattern makes up 44%. But the spin–orbit field that splits the branches keeps less to one axis than the spins do, since they follow it more fully along some axes than along others. The field's share, which is the largest α² over the sum of α² along α's three principal axes, is 94%, and counts as the overall share."]}, "run_times": {"this_property": ["r²SCAN+SOC single point with band energies (11 atoms, 80 k-points, with a search for the band edges over many further k-points): 4.6 min on 16 vCPUs (Intel Xeon)."]}}